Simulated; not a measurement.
{"material": "amorphous SiO₂/largely crystalline HfO₂ with an oxide layer of 75% Lu and 25% Gd", "family": "dipole layers between amorphous silica and largely crystalline hafnia", "design": {"dopant": "Lu", "codopant": "Gd", "share": 25}, "added_cations_1e14_per_cm2": {"Gd": 1.81, "Lu": 5.44}, "method": "Learned potentials made this structure. NEP89 quenched the two films, and PET-MAD relaxed them, and then, with every mass set to 25 u, melted the middle of the stack at 5000 K, held it at 3200 K for 4.5 ps, cooled it to 1400 K in 9 ps and then to 100 K, and relaxed it. r²SCAN in VASP at 420 eV (PAW, Γ point, dipole correction) then relaxed it for up to 12 steps, towards 0.12 eV/Å. Atoms tagged 0 stayed where the potentials put them, and those tagged 2 moved as one body. A threshold shift is the vacuum step of a blank, which is the same stack with a layer of HfO₂, less this stack's. The learned potential is poor for open 4f shells, so it melted Y in place of Gd, and only the DFT relaxation tells the two apart. There Gd is trivalent, with its 4f electrons held in the core, so their levels are left out of the gap. Our DFT code has no PAW file of Eu, Gd or Yb with 4f in the core, so VASP calculated these cells. The undoped ones are our DFT code's.", "check_against_measurements": "This method missed its check: for six elements, differences between mean shifts were 0.32 V off, where 0.25 was allowed and predicting no change gives 0.44. That supports a large change's direction, and not its size. The other quantities are unchecked. Measured with Gd alone, in other stacks: about −0.35 V from a cap of unknown dose, though +0.11 V without the gate's silicon overlayer (Caraveo-Frescas et al., Applied Physics Letters, 2012). No measured shift was compared for Lu.", "limits": "There is no silicon channel, gate metal or fixed charge, and the layer was put at the interface by hand. The potentials have no explicit long-range electrostatics. PET-MAD's energies favour large dipoles more than r²SCAN's do, so it probably exaggerates differences between layers. The slab's free faces can set its gap. The melt's height is fixed by an assumed volume for each oxide, which the added thickness mostly repeats.", "note": "This is one small glass. Its step scatters from glass to glass by 0.6 to 1.2 V, depending on the layer, so only the mean of many is a prediction. A state's shares are of its weight inside VASP's PAW spheres, and another division would give other shares.", "zero_of_the_shifts": "The blank only adds HfO₂ to HfO₂, which should shift nothing, yet its vacuum step lies 0.26 ± 0.05 V from that of the stack with no layer, for an unknown cause. So the zero of these shifts is unsure by about that much, and those from the blank were mostly more negative than the measured ones.", "threshold_shift_of_all_cells_V": {"mean": -0.373, "standard_error": 0.072, "cells": 128, "mean_from_the_stack_with_no_layer": -0.108}, "r2SCAN": {"vacuum_step_hafnia_less_silica_eV": -2.692, "slab_gap_eV": 3.248, "highest_filled_state_shares": {"O": 0.93, "Si": 0.01, "Hf": 0.0, "Lu": 0.05, "Gd": 0.01}, "lowest_empty_state_shares": {"O": 0.14, "Si": 0.0, "Hf": 0.86, "Lu": 0.0, "Gd": 0.0}, "threshold_shift_V": 1.1, "largest_force_left_eV_per_angstrom": 0.338, "dopants": {"Gd": {"effective_coordination_number": 5.27, "oxygen_bond_angstrom": 2.305, "share_of_its_oxygens_on_Si": 0.18, "share_of_its_oxygens_on_Hf": 0.45}, "Lu": {"effective_coordination_number": 4.53, "oxygen_bond_angstrom": 2.154, "share_of_its_oxygens_on_Si": 0.48, "share_of_its_oxygens_on_Hf": 0.35}}, "Si_O_Si_bridges": 43, "oxygens_on_one_Si": 10, "O_O_bonds": 0}, "structure_from_the_learned_potentials": {"cell_angstrom": [10.5, 10.5, 29.0], "elements": "O O O Si O Si O Si O O O Si Si O Si O Si O O Si O O O Si Si O O O Si Si O Si O Si O Si O Si O Si O O Si O Si O O O O Si O O O O O O O O O O Si O Si O Si O O O O O Si O O O O O Hf O Hf Hf Hf Hf O O O O Hf O O Hf O O Hf O O Hf O O Hf O O O Hf O O O O Hf O Hf Hf O O O Hf O Hf O Hf O Hf O O Hf O O O O O O O O O O Hf Hf O Hf O Hf O O Hf O O Lu O O O Gd O O Lu O Lu O O Lu Gd O O Lu O Lu", "tags": "00010110010111000001011011011100011010101001101101001010110000110101000111112111221121212222221222112111212122122211121211122221211211212212211211111111111111111111", "positions_angstrom": [[5.747, 2.725, 7.61], [1.735, 3.892, 5.641], [0.318, 4.396, 7.788], [6.235, 3.08, 9.132], [6.294, 5.914, 7.47], [3.579, 4.258, 10.747], [2.269, 4.05, 9.726], [0.259, 4.372, 6.161], [9.318, 0.576, 5.38], [10.03, 4.029, 12.776], [5.131, 6.697, 5.374], [0.582, 8.085, 12.184], [0.977, 4.883, 9.206], [10.033, 1.919, 14.333], [8.843, 1.992, 6.04], [10.344, 5.91, 5.757], [7.461, 5.685, 8.572], [9.013, 8.357, 6.02], [1.593, 8.544, 7.744], [6.369, 9.511, 11.146], [6.5, 4.325, 5.419], [5.66, 9.029, 9.758], [4.019, 8.645, 14.671], [5.953, 2.95, 6.021], [1.636, 7.979, 9.309], [6.603, 8.056, 11.956], [3.918, 0.04, 8.607], [10.261, 4.835, 10.301], [10.027, 5.34, 11.822], [4.283, 8.974, 8.942], [9.634, 3.344, 5.55], [9.035, 6.769, 6.222], [1.346, 0.962, 8.412], [9.122, 2.802, 13.37], [8.617, 6.121, 12.043], [6.416, 5.857, 5.841], [0.67, 8.444, 10.552], [2.049, 9.017, 6.261], [6.999, 1.859, 9.903], [10.226, 0.905, 8.443], [7.148, 6.474, 9.93], [4.352, 7.884, 7.713], [3.193, 3.701, 6.37], [1.424, 6.42, 9.041], [7.128, 6.504, 11.546], [0.735, 9.336, 5.404], [3.096, 8.414, 9.891], [6.102, 5.625, 12.369], [9.304, 1.963, 7.609], [8.259, 1.149, 10.664], [8.743, 6.346, 7.794], [9.842, 10.011, 7.716], [2.314, 2.192, 16.04], [4.4, 3.028, 5.456], [9.869, 8.765, 12.948], [3.531, 5.275, 6.85], [4.954, 3.627, 9.972], [3.3, 3.525, 12.165], [7.236, 1.981, 5.705], [2.794, 10.474, 6.369], [9.833, 9.723, 6.116], [7.792, 6.409, 5.266], [2.392, 8.698, 14.539], [6.768, 7.212, 14.937], [3.943, 6.858, 6.477], [9.709, 1.147, 9.953], [7.516, 4.09, 8.889], [0.638, 6.425, 12.252], [2.828, 7.73, 5.663], [3.059, 2.506, 7.492], [2.815, 0.906, 7.721], [7.855, 10.092, 10.822], [0.758, 10.282, 17.999], [0.334, 2.419, 17.848], [4.707, 2.232, 14.531], [9.324, 4.776, 16.627], [0.511, 5.535, 23.303], [9.433, 9.753, 16.118], [9.396, 3.873, 18.36], [0.582, 1.225, 19.567], [2.262, 8.199, 22.199], [7.51, 5.536, 23.303], [8.98, 5.515, 19.508], [7.518, 2.941, 18.184], [7.512, 6.788, 21.72], [2.222, 7.594, 19.986], [9.26, 8.199, 22.202], [2.335, 10.44, 19.978], [7.509, 4.064, 21.916], [5.758, 2.948, 22.205], [0.51, 9.314, 21.916], [9.259, 4.388, 23.731], [7.512, 0.283, 23.309], [7.508, 1.537, 21.728], [5.888, 0.303, 19.429], [0.511, 0.282, 23.31], [5.765, 9.636, 23.731], [2.26, 4.386, 23.733], [2.253, 3.534, 17.655], [2.203, 2.535, 19.753], [7.513, 9.317, 21.912], [5.71, 7.937, 20.119], [7.452, 6.998, 19.578], [2.047, 8.413, 12.953], [5.755, 1.58, 23.682], [7.752, 7.983, 17.909], [2.259, 6.828, 23.671], [0.297, 6.543, 19.666], [5.76, 6.831, 23.673], [4.009, 5.535, 23.301], [5.613, 3.953, 18.19], [4.007, 4.062, 21.913], [9.258, 9.634, 23.734], [9.262, 1.578, 23.682], [9.357, 9.152, 17.959], [6.057, 4.981, 16.555], [2.359, 9.093, 18.448], [2.258, 1.576, 23.684], [0.443, 6.224, 16.23], [5.758, 4.39, 23.727], [4.091, 1.184, 19.499], [3.692, 4.896, 18.524], [1.742, 7.606, 15.542], [2.258, 2.945, 22.208], [0.51, 6.787, 21.718], [4.011, 6.788, 21.718], [2.263, 9.633, 23.729], [4.208, 2.477, 17.834], [9.263, 6.829, 23.675], [9.003, 0.26, 19.155], [9.338, 8.019, 20.063], [0.51, 1.535, 21.726], [0.824, 4.947, 18.558], [3.841, 7.667, 17.919], [9.258, 2.948, 22.207], [4.192, 6.61, 19.553], [4.007, 1.536, 21.726], [5.763, 8.199, 22.199], [6.026, 5.562, 19.356], [4.013, 0.283, 23.309], [4.015, 9.315, 21.915], [9.401, 2.63, 20.104], [7.419, 1.474, 19.648], [0.51, 4.062, 21.916], [7.007, 10.434, 14.573], [7.774, 5.327, 15.143], [2.007, 10.2, 15.072], [1.852, 4.747, 16.056], [5.672, 2.773, 20.075], [3.927, 0.691, 15.776], [9.494, 6.75, 15.054], [3.692, 10.412, 17.839], [3.232, 3.747, 14.224], [8.401, 1.864, 12.146], [6.38, 1.452, 13.446], [0.383, 7.613, 17.915], [5.579, 0.067, 12.023], [0.436, 0.936, 15.884], [4.886, 6.913, 15.901], [7.78, 3.381, 14.074], [3.722, 5.839, 11.011], [8.307, 8.752, 14.476], [4.004, 5.712, 14.313], [4.414, 6.866, 12.614]]}, "structure_after_r2SCAN": {"cell_angstrom": [10.5, 10.5, 29.0], "elements": "O O O Si O Si O Si O O O Si Si O Si O Si O O Si O O O Si Si O O O Si Si O Si O Si O Si O Si O Si O O Si O Si O O O O Si O O O O O O O O O O Si O Si O Si O O O O O Si O O O O O Hf O Hf Hf Hf Hf O O O O Hf O O Hf O O Hf O O Hf O O Hf O O O Hf O O O O Hf O Hf Hf O O O Hf O Hf O Hf O Hf O O Hf O O O O O O O O O O Hf Hf O Hf O Hf O O Hf O O Lu O O O Gd O O Lu O Lu O O Lu Gd O O Lu O Lu", "tags": "00010110010111000001011011011100011010101001101101001010110000110101000111112111221121212222221222112111212122122211121211122221211211212212211211111111111111111111", "positions_angstrom": [[5.747, 2.725, 7.61], [1.735, 3.892, 5.641], [0.318, 4.396, 7.788], [6.246, 3.061, 9.11], [6.294, 5.914, 7.47], [3.465, 4.014, 10.594], [2.136, 3.833, 9.62], [0.259, 4.372, 6.161], [9.318, 0.576, 5.38], [10.096, 3.893, 12.702], [5.131, 6.697, 5.374], [0.452, 8.018, 12.051], [0.94, 4.831, 9.194], [10.172, 1.684, 14.111], [8.843, 1.992, 6.04], [10.344, 5.91, 5.757], [7.461, 5.685, 8.572], [9.013, 8.357, 6.02], [1.593, 8.544, 7.744], [6.498, 9.466, 11.05], [6.5, 4.325, 5.419], [5.602, 8.905, 9.821], [4.084, 8.296, 14.228], [5.953, 2.95, 6.021], [1.614, 7.92, 9.267], [6.939, 8.139, 11.966], [3.918, 0.04, 8.607], [10.175, 4.798, 10.243], [9.931, 5.22, 11.771], [4.252, 8.959, 8.947], [9.634, 3.344, 5.55], [9.035, 6.769, 6.222], [1.346, 0.962, 8.412], [9.233, 2.611, 13.24], [8.448, 5.811, 12.138], [6.416, 5.857, 5.841], [0.576, 8.385, 10.445], [2.049, 9.017, 6.261], [7.036, 1.853, 9.86], [10.226, 0.905, 8.443], [7.222, 6.505, 9.928], [4.352, 7.884, 7.713], [3.193, 3.701, 6.37], [1.454, 6.35, 9.041], [7.101, 6.528, 11.534], [0.735, 9.336, 5.404], [3.063, 8.366, 9.893], [5.885, 5.791, 12.197], [9.304, 1.963, 7.609], [8.285, 1.091, 10.554], [8.743, 6.346, 7.794], [9.842, 10.011, 7.716], [2.393, 1.876, 15.672], [4.4, 3.028, 5.456], [9.772, 8.741, 12.822], [3.531, 5.275, 6.85], [4.922, 3.514, 9.924], [3.184, 3.201, 11.953], [7.236, 1.981, 5.705], [2.794, 10.474, 6.369], [9.833, 9.723, 6.116], [7.792, 6.409, 5.266], [2.464, 8.47, 14.289], [6.847, 7.027, 14.71], [3.943, 6.858, 6.477], [9.772, 1.184, 9.955], [7.516, 4.09, 8.889], [0.479, 6.365, 12.172], [2.828, 7.73, 5.663], [3.059, 2.506, 7.492], [2.815, 0.906, 7.721], [7.927, 10.02, 10.511], [0.782, 9.796, 17.539], [0.366, 1.947, 17.398], [4.729, 2.177, 14.263], [9.44, 4.523, 16.256], [0.551, 5.004, 22.794], [9.321, 9.552, 15.764], [9.458, 3.426, 17.884], [0.625, 0.729, 19.09], [2.302, 7.668, 21.689], [7.549, 5.005, 22.794], [9.01, 5.037, 19.03], [7.589, 2.516, 17.703], [7.551, 6.257, 21.21], [2.255, 7.111, 19.499], [9.3, 7.668, 21.692], [2.362, 9.946, 19.489], [7.548, 3.533, 21.406], [5.797, 2.417, 21.696], [0.549, 8.783, 21.406], [9.298, 3.857, 23.221], [7.551, -0.248, 22.8], [7.548, 1.006, 21.218], [5.963, -0.155, 18.896], [0.55, -0.249, 22.8], [5.804, 9.105, 23.221], [2.3, 3.855, 23.223], [2.31, 3.109, 17.268], [2.267, 2.038, 19.28], [7.552, 8.786, 21.402], [5.76, 7.429, 19.633], [7.501, 6.501, 19.086], [1.97, 8.22, 12.747], [5.795, 1.049, 23.172], [7.814, 7.504, 17.441], [2.298, 6.297, 23.161], [0.319, 6.057, 19.195], [5.8, 6.3, 23.164], [4.048, 5.004, 22.792], [5.702, 3.504, 17.684], [4.046, 3.531, 21.404], [9.298, 9.103, 23.224], [9.301, 1.047, 23.172], [9.374, 8.724, 17.508], [6.155, 4.646, 16.14], [2.399, 8.611, 17.952], [2.297, 1.045, 23.174], [0.511, 5.942, 15.799], [5.797, 3.859, 23.218], [4.153, 0.689, 19.002], [3.776, 4.424, 18.033], [1.858, 7.44, 15.388], [2.298, 2.414, 21.698], [0.549, 6.256, 21.208], [4.05, 6.257, 21.208], [2.302, 9.102, 23.219], [4.332, 1.988, 17.378], [9.302, 6.298, 23.166], [9.062, -0.218, 18.752], [9.351, 7.528, 19.603], [0.55, 1.004, 21.216], [0.889, 4.406, 18.265], [3.903, 7.21, 17.499], [9.298, 2.416, 21.697], [4.249, 6.121, 19.085], [4.047, 1.006, 21.216], [5.802, 7.668, 21.689], [6.074, 5.068, 18.901], [4.052, -0.248, 22.799], [4.054, 8.784, 21.405], [9.437, 2.164, 19.619], [7.472, 1.025, 19.143], [0.55, 3.531, 21.406], [6.591, 10.356, 14.607], [7.901, 5.19, 14.827], [2.183, 9.974, 14.777], [1.863, 4.412, 15.731], [5.742, 2.289, 19.594], [4.283, 0.341, 15.393], [9.577, 6.566, 14.715], [3.734, 9.933, 17.39], [3.088, 3.447, 13.968], [8.437, 1.696, 12.075], [6.455, 1.484, 13.37], [0.366, 7.154, 17.492], [5.814, 0.107, 11.913], [0.564, 0.581, 15.562], [4.897, 6.528, 15.514], [7.897, 3.166, 13.983], [3.5, 5.597, 10.812], [8.07, 8.676, 14.206], [3.806, 5.438, 13.972], [4.039, 6.728, 12.345]]}, "run_times": ["melt and quench of 2 cells with the learned potential PET-MAD, 64 runs (164 atoms): 4,223 to 5,994 s each on 4 vCPUs (AMD EPYC).", "r²SCAN relaxation in VASP, 128 runs (164 atoms): 2,207 to 19,687 s each on 16 vCPUs (AMD EPYC, Intel Xeon).", "HSE06 single point in VASP, 4 runs (164 atoms): 1,446 to 2,193 s each on 16 vCPUs (AMD EPYC)."]}